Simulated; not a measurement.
{"formula": "SiO2", "space_group": "Ama2", "property": "relaxed structure and formation energy", "method": {"name": "r²SCAN", "program": "dft", "known_error": "On oxides and halides in our tests, it missed measured formation enthalpies by 0.07 eV per atom and volumes by 1% on average. Its competing phases and elements may have used any of our builds. Put on one zero, their energies agreed within 0.13 meV per atom in nine of ten, but about one magnetic run in fifty ended in another state."}, "notes": ["A learned potential took the relaxation's first steps, and DFT finished it. No distortion of lower symmetry was looked for, except any that an order of spins or orbitals brings, so the crystal may be unstable against one.", "The hull is built from a list of measured and predicted phases of these elements, in the same method. Most of those were relaxed by a learned potential and then loosely by DFT, which in a few left the potential's cell as it was.", "A label such as O1 counts that element's sites, in the structure's order.", "The formation energy is relative to diamond Si and O₂ molecules.", "The gap in r²SCAN is typically 20 to 30% too narrow, by our tests."], "structure": {"cell": {"a": 8.293, "b": 8.794, "c": 4.978}, "sites": [["Si", "8c", 0.0627, 0.1645, 0], ["O", "4a", 0, 0, 0.0984], ["O", "4b", 0.25, 0.1572, 0.9154], ["O", "8c", 0.042, 0.2838, 0.2431]], "relaxed_in": "r²SCAN", "before_relaxation": {"source": "a calculated one from the Alexandria database", "space_group": "Ama2", "cell": {"a": 8.418, "b": 8.898, "c": 5.067}, "sites": [["Si", "8c", 0.0626, 0.165, 0], ["O", "4a", 0, 0, 0.0912], ["O", "4b", 0.25, 0.1586, 0.9254], ["O", "8c", 0.037, 0.2824, 0.2416]]}}, "values": {"formation_energy_eV_per_atom": -3.014, "energy_above_hull_meV_per_atom": 7, "cohesive_energy_eV_per_atom": 6.46, "band_gap_eV": 6.41, "gap_is_direct": true, "least_direct_gap_eV": 6.41, "density_g_per_cm3": 2.2, "volume_Å3_per_atom": 15.13, "magnetic_order": "none", "dimensions_of_bonding": 3, "is_polar": true, "nearest_neighbours_Å": {"Si–O": 1.61}, "neighbours": {"Si": "4 O at 1.61 Å [SiO₄ tetrahedron]", "O1": "2 Si at 1.61 Å (145° apart)", "O2": "2 Si at 1.61 Å (149° apart)", "O3": "2 Si at 1.61 Å (147° apart)"}, "shortest_distances_of_other_pairs_Å": {"Si–Si": 3.07}, "lowest_mixture_of_other_formulas": [{"formula": "Si6O13", "space_group": "C2/m", "share_of_atoms": 0.745, "formation_energy_eV_per_atom": -2.693, "structure_is_from": "the Materials Project"}, {"formula": "Si5O8", "space_group": "P1", "share_of_atoms": 0.255, "formation_energy_eV_per_atom": -2.453, "structure_is_from": "the Materials Project"}], "energy_above_that_mixture_meV_per_atom": -382}, "measured": ["Measured on SiO2 (phase not stated): band gap 9.0 eV (indirect).", "Measured on SiO2 (phase not stated): band gap 9.0 eV (300 K).", "Measured on SiO2 (α-tridymite): cohesive energy 6.3675 eV per atom (0 K).", "Measured on SiO2 (cristobalite): cohesive energy 1845 kJ/mol.", "Measured on SiO2 (quartz, P3121): cohesive energy 1851 kJ/mol, or 6.395 eV per atom (0 K).", "Measured on SiO2 (amorphous, fused quartz fiber): density 2.2 g/cm³.", "Measured on SiO2 (amorphous, fused quartz): density 2200 kg/m³, or 2.2 g/cm³ (298 K).", "Measured on SiO2 (amorphous, fused quartz): density 2200 kg/m³ (298 K).", "Measured on SiO2 (low quartz (α), P3121): formation enthalpy -910.7 kJ/mol (298 K).", "Measured on SiO2 (alpha, P3121): formation enthalpy -910.94 kJ/mol (298 K).", "Measured on SiO2 (amorphous, vitreous): formation enthalpy -903.49 kJ/mol (298 K).", "Measured on SiO2 (P42/mnm): optical gap 8.75 eV (single crystal, 290 K, optical absorption threshold).", "Measured on SiO2 (P3221): volume 12.56 Å³/atom (298 K, diffraction).", "Measured on SiO2 (P3121): volume 12.58 Å³/atom (diffraction).", "Measured on SiO2 (P3221): volume 12.57 Å³/atom (diffraction)."], "notes_on_the_results": {"notes": ["Through its 4 O, Si shares corners with 4 Si (Si–O–Si 145 to 149°).", "The crystal lies 7 meV per atom above another structure of this formula, a measured one (COD 9005017) in space group P3_221. That structure has a formation energy of −3.021 eV per atom and 12.6 Å³ per atom, and is listed with 9 atoms in its primitive cell. On its own mesh of k-points, that structure's gap is 6.6 eV in r²SCAN.", "No moments survive from a start with parallel spins.", "The band gap is direct, at Γ."]}, "run_times": {"relaxation_and_ground_state": ["The learned potential PET-MAD, first guess at the structure, which DFT may not use (12 atoms): 11 s on 4 vCPUs (Intel Xeon).", "r²SCAN single point, 2 runs (12 atoms): 19 s (240 k-points) and 25 s (48 k-points, spin-polarised) on 4 vCPUs (Intel Xeon).", "r²SCAN relaxation (12 atoms, 48 k-points, 6 steps): 29 s on 4 vCPUs (Intel Xeon).", "r²SCAN single point with band energies, 2 runs (12 atoms, 48 k-points): 9 s (bands at 4 k-points) and 21 s (bands at 76 k-points) on 4 vCPUs (Intel Xeon).", "Together these used 7.6 vCPU-minutes."]}}